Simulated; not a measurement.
{"formula": "YSc3Fe", "space_group": "Pm-3m", "property": "magnetic ordering temperature, exchange couplings and magnons", "method": {"name": "r²SCAN linear response, with a classical Monte Carlo", "program": "The DFT code and UppASD 6.0.2"}, "notes": ["The spins are turned slightly, with all the electrons free to relax, and the energy is mapped on E = −Σ J e·e over pairs of unit vectors, so a positive J favours parallel spins.", "The Curie–Weiss temperature is much rougher than an ordering temperature, and can have the wrong sign where couplings compete.", "A coupling's neighbours are the number of such pairs that an atom of its first site has, on average.", "The remaining notes are on the crystal's structure and ground state.", "r²SCAN puts the magnetic metals Cr, Fe and Co too low in energy beside many of their compounds, so one that has been made can seem unstable, most of all where that element is among its competing phases.", "r²SCAN can give a metal moments that are too large, or that the real one lacks, and can choose the wrong order."], "caution": "Some of these results are doubtful; see the notes after them.", "structure": {"cell": {"a": 4.942}, "sites": [["Y", "1a", 0, 0, 0], ["Sc", "3c", 0, 0.5, 0.5], ["Fe", "1b", 0.5, 0.5, 0.5]], "relaxed_in": "r²SCAN", "starting_structure": "a calculated one from the Alexandria database"}, "values": {"curie_temperature_K": 178, "mean_field_temperature_K": 213, "curie_weiss_temperature_K": 213, "model_keeps_the_order": true, "magnon_bandwidth_meV": 193, "mean_spins_by_hirshfeld_partitioning_μB": {"Fe": 0.91}, "chief_couplings": [{"pair": "Fe–Fe", "distance_Å": 4.94, "neighbours": 6, "J_meV": 6.88}, {"pair": "Fe–Fe", "distance_Å": 9.88, "neighbours": 6, "J_meV": 1.6}, {"pair": "Fe–Fe", "distance_Å": 14.83, "neighbours": 6, "J_meV": -0.1}, {"pair": "Fe–Fe", "distance_Å": 14.83, "neighbours": 24, "J_meV": 0.08}]}, "ground_state": {"method": "r²SCAN", "program": "dft", "energy_above_hull_meV_per_atom": 168, "magnetic_order": "ferrimagnetic"}, "notes_on_the_results": {"notes": ["In this calculation it is a metal. The moments on Y (0.23 μB) and Sc (0.31 μB) count as induced, and not as spins. Induced moments are by Hirshfeld's partitioning. The spins of Fe are given the atoms' own moments, by Hirshfeld's partitioning, since the DFT code's figure for the moment that turns with each is much smaller, or of the other sign. The magnons depend on that choice, and are rough.", "All of one atom's couplings add up to: Fe +55.1 meV. The model fades them out between 12 and 24 Å, and each sum is of the faded ones, though the chief couplings are given whole.", "In the model this order is stable against every small turn, so no spiral, canting or other order lies lower.", "Moments this small change their size as they turn, which the model leaves out, so the temperatures may be wrong by a factor of two or more.", "The magnons are from linear spin-wave theory without anisotropy, and the stiffness D of ħω = Dq² is 3700 meV Å². That is an exchange stiffness A of 3.2 pJ/m. The stiffness is for the crystal's own net moment, which is 0.29 times the sum of the model's spins. With the two so far apart, neither stiffness is given as a value. The higher magnons would be broadened by the electrons' spin flips. The model holds these small moments at a fixed size, so its magnons may be far off.", "The response is on a k-mesh of 686 points, with a smearing of 0.1 eV.", "A metal's distant couplings converge slowly. In our test on 142 metals of up to 16 atoms, by the force theorem, a k-mesh 1.5 times as fine, with the couplings faded out by 36 Å, changed the mean-field temperature by a median 1%. It changed those stiffnesses and magnon speeds that we would give as values by a median 3%, and one in ten by over 14%, and it reversed the order's stability against small turns in 9 of the metals."]}, "run_times": {"this_property": ["r²SCAN single point (5 atoms, 128 k-points, spin-polarised, light settings): 14 s on 4 vCPUs (Intel Xeon).", "r²SCAN single point with exchange couplings (5 atoms, 686 k-points, spin-polarised): 3.9 min on 8 vCPUs (Intel Xeon).", "UppASD, classical Heisenberg Monte Carlo temperature scan with the model's ground state and spin waves (1 spin and 230 couplings per cell, supercells of some thousands of spins): 4.7 min on 2 vCPUs (AMD EPYC).", "Together these used 41 vCPU-minutes."]}}